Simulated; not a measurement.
{"formula": "V5O12", "space_group": "P1", "property": "relaxed structure and formation energy", "method": {"name": "r²SCAN+U (U = 1 eV on V)", "program": "dft", "known_error": "On oxides and halides with a U in our tests, it missed measured formation enthalpies by 0.03 eV per atom and volumes by 1% on average. Its competing phases and elements may have used any of our builds. Put on one zero, their energies agreed within 0.13 meV per atom in nine of ten, but about one magnetic run in fifty ended in another state."}, "notes": ["A learned potential took the relaxation's first steps, and DFT finished it. No distortion of lower symmetry was looked for, except any that an order of spins or orbitals brings, so the crystal may be unstable against one.", "The hull is built from a list of measured and predicted phases of these elements, in the same method. Most of those were relaxed by a learned potential and then loosely by DFT, which in a few left the potential's cell as it was.", "The energies of the metals with a U, and of O₂, F₂ and Cl₂, each have a shift that is fitted to measured formation enthalpies.", "A label such as V1 counts that element's sites, in the structure's order.", "The formation energy is relative to V's fitted energy and O₂'s fitted energy.", "The relaxed crystal is itself among the listed phases, one from the Materials Project.", "In our tests on six oxides and oxyhalides of Ti or V with one d electron, the gap in r²SCAN with a U was 0.1 to 0.7 eV too narrow in three, but about 0.8 too wide in the three whose measured gaps are only 0.1 to 0.2 eV.", "r²SCAN+U can choose the wrong magnetic order, or give one to a crystal that really has none.", "A U can give moments to a compound with one d electron that really has none, as it does the metal SrVO₃, and VO₂, whose ions really pair."], "caution": "Some of these results are doubtful; see the notes after them.", "structure": {"cell": {"a": 4.881, "b": 5.249, "c": 7.34, "alpha": 97.12, "beta": 90.06, "gamma": 91.31}, "sites": [["V", "1a", 0, 0, 0], ["V", "1a", 0.0229, 0.4287, 0.2923], ["V", "1a", 0.479, 0.9026, 0.7592], ["V", "1a", 0.5374, 0.8991, 0.293], ["V", "1a", 0.9678, 0.4048, 0.7535], ["O", "1a", 0.106, 0.3676, 0.5431], ["O", "1a", 0.1688, 0.7081, 0.8604], ["O", "1a", 0.1849, 0.0233, 0.1988], ["O", "1a", 0.3008, 0.1649, 0.8542], ["O", "1a", 0.3223, 0.5507, 0.2442], ["O", "1a", 0.3928, 0.8805, 0.5426], ["O", "1a", 0.6821, 0.8615, 0.037], ["O", "1a", 0.6824, 0.5531, 0.7288], ["O", "1a", 0.6885, 0.1776, 0.3459], ["O", "1a", 0.8132, 0.0619, 0.7523], ["O", "1a", 0.831, 0.6831, 0.3445], ["O", "1a", 0.9073, 0.3363, 0.046]], "relaxed_in": "r²SCAN+U (U = 1 eV on V)", "before_relaxation": {"source": "a calculated one from the Alexandria database", "space_group": "P1", "cell": {"a": 4.972, "b": 5.346, "c": 7.471, "alpha": 96.46, "beta": 90.07, "gamma": 91.88}, "sites": [["V", "1a", 0, 0, 0], ["V", "1a", 0.014, 0.4197, 0.2975], ["V", "1a", 0.4774, 0.8948, 0.7641], ["V", "1a", 0.5314, 0.8883, 0.2912], ["V", "1a", 0.9638, 0.404, 0.76], ["O", "1a", 0.0992, 0.3681, 0.5478], ["O", "1a", 0.1656, 0.7053, 0.8631], ["O", "1a", 0.1826, 0.0197, 0.2008], ["O", "1a", 0.2954, 0.1588, 0.8557], ["O", "1a", 0.3173, 0.5509, 0.2514], ["O", "1a", 0.3971, 0.878, 0.5458], ["O", "1a", 0.6773, 0.8589, 0.0363], ["O", "1a", 0.6776, 0.554, 0.7349], ["O", "1a", 0.6953, 0.1689, 0.3428], ["O", "1a", 0.8098, 0.0633, 0.7575], ["O", "1a", 0.8233, 0.6727, 0.3449], ["O", "1a", 0.9103, 0.3344, 0.0469]]}}, "values": {"formation_energy_eV_per_atom": -2.26, "energy_above_hull_meV_per_atom": 67, "band_gap_eV": 1.01, "gap_is_direct": false, "least_direct_gap_eV": 1.11, "density_g_per_cm3": 3.98, "volume_Å3_per_atom": 10.97, "magnetic_order": "ferromagnetic", "kind_of_order_is_decided_in_this_method": false, "net_moment_μB_per_formula_unit": 1.0, "dimensions_of_bonding": 3, "is_polar": true, "nearest_neighbours_Å": {"V–O": 1.63}, "neighbours": {"V1": "6 O at 1.71 to 2.10 Å [VO₆ octahedron, uneven bonds, angles 75 to 109°]", "V2": "6 O (2 at 1.64 to 1.65 and 4 at 1.89 to 2.31 Å, the nearest two 104° apart) [VO₆ octahedron, uneven bonds, angles 73 to 104°]", "V3": "6 O at 1.63 to 2.30 Å [VO₆ octahedron, uneven bonds, angles 73 to 103°]", "V4": "6 O (1 at 1.63 and 5 at 1.91 to 2.08 Å) [VO₆ octahedron, uneven bonds, angles 81 to 99°]", "V5": "6 O (2 at 1.63 to 1.68, 2 at 1.93 to 1.94 and 2 at 2.24 to 2.26 Å, the nearest two 105° apart) [VO₆ octahedron, uneven bonds, angles 68 to 105°]", "O1, O5, O6, O8, O9 and O11": "2 V (1 at 1.63 to 1.68 and 1 at 1.91 to 2.14 Å) (139 to 152° apart)", "O2 and O10": "3 V at 1.82 to 2.10 Å", "O3 and O7": "3 V (1 at 1.71 to 1.73, 1 at 2.00 to 2.01 and 1 at 2.30 to 2.31 Å, the nearest two 118 to 139° apart)", "O4": "3 V (1 at 1.72, 1 at 2.06 and 1 at 2.26 Å)", "O12": "3 V (1 at 1.82, 1 at 1.89 and 1 at 2.24 Å, the nearest two 103° apart)"}, "shortest_distances_of_other_pairs_Å": {"V–V": 2.91}, "lowest_mixture_of_other_formulas": [{"formula": "V2O5", "space_group": "P4/n", "share_of_atoms": 0.721, "formation_energy_eV_per_atom": -2.296, "structure_is_from": "our own calculations"}, {"formula": "V6O13", "space_group": "Cm", "share_of_atoms": 0.279, "formation_energy_eV_per_atom": -2.406, "structure_is_from": "the Materials Project"}], "energy_above_that_mixture_meV_per_atom": 67}, "notes_on_the_results": {"notes": ["Through its 6 O, each V shares a face with 0 to 1 V, edges with 0 to 3 V, and corners with 3 to 8 V (V–O–V 118 to 152°).", "Another structure of this formula, one from the Materials Project in space group P2_1/c, lies 39 meV per atom below the crystal. That structure has a formation energy of −2.299 eV per atom and 14.7 Å³ per atom, and is listed with 68 atoms in its primitive cell. On its own mesh of k-points, that structure's gap is 0.7 eV in r²SCAN+U (a full calculation may find another magnetic order, and a gap that differs by about 1 eV).", "The V₂O₅ in the mixture lies 11 meV per atom below a measured form, which is in space group Pmmn (COD 2020756).", "The magnetic order is undecided, since the lowest states are too close to rank with confidence.", "The gap depends on the order: in r²SCAN+U and on the same k-points, another state, with opposed spins and no net moment, has a gap that is 0.10 eV wider.", "Occupations of the d shells' natural orbitals, out of 1 for each spin, with U = 1 eV on V: V1, majority 0.38, 0.37, 0.33, 0.30, 0.26 and minority 0.37, 0.36, 0.28, 0.27, 0.24; V2, majority 0.38, 0.36, 0.34, 0.30, 0.28 and minority 0.37, 0.34, 0.30, 0.29, 0.24; V3, majority 0.38, 0.37, 0.34, 0.29, 0.24 and minority 0.37, 0.36, 0.30, 0.27, 0.23; V4, majority 0.90, 0.37, 0.31, 0.27, 0.25 and minority 0.33, 0.24, 0.23, 0.21, 0.09. Other sites are left out.", "The electrons with a U may settle in several states, and this is the lowest that a search found in this cell.", "The band gap is indirect, from the zone-boundary point k = (0.5, 0, 0) to Γ. Both edges of the gap belong to the majority spin. The least direct gap within one spin lies at the zone-boundary point k = (0.5, 0, 0). Here k is in the reciprocal axes of the conventional cell."]}, "run_times": {"relaxation_and_ground_state": ["The learned potential PET-OMat, first guess at the structure, which DFT may not use (17 atoms): 10 s on 4 vCPUs (Intel Xeon).", "r²SCAN+U single point, 18 runs: from 8 s (17 atoms, 60 k-points, spin-polarised, light settings) to 6.6 min (68 atoms, 60 k-points, spin-polarised) on 16 vCPUs, summing to 15 min.", "r²SCAN+U single point, 3 runs (17 atoms, light settings): from 16 s (32 k-points, spin-polarised) to 19 s (60 k-points) on 4 vCPUs (AMD EPYC), summing to 52 s.", "r²SCAN+U search for the lowest filling of the orbitals, 2 runs (17 atoms, 18 k-points, spin-polarised, light settings): 20 to 25 s each on 4 vCPUs (AMD EPYC).", "r²SCAN+U relaxation, 3 runs (17 atoms): from 19 s (60 k-points, 7 steps) to 36 s (60 k-points, spin-polarised, 8 steps) on 16 vCPUs (AMD EPYC), summing to 81 s.", "r²SCAN+U single point with band energies, 2 runs (17 atoms, 240 k-points, spin-polarised): 33 s (bands at 14 k-points) and 65 s (bands at 180 k-points) on 16 vCPUs (AMD EPYC).", "Together these used 5.0 vCPU-hours."]}}